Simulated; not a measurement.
{"formula": "C11H16O8", "space_group": "P2_1", "property": "spin–orbit splittings at the band edges", "method": {"name": "r²SCAN with spin–orbit coupling", "program": "dft", "known_error": "In our tests on 11 semiconductors with no atom heavier than tellurium, r²SCAN's split-off energies were typically 5% under the measured ones (in Carrier and Wei, arXiv:cond-mat/0403409), while its gaps are usually too narrow, and its spin splittings have had only one test against measurement (Sakano et al., arXiv:1205.3005)."}, "notes": ["The bands, and so the gap, were made self-consistent with spin–orbit coupling, with no atom moved.", "Coordinates of k are in the reciprocal axes of the conventional cell.", "The remaining notes are on the crystal's structure and ground state.", "In a crystal of molecules, the gap in r²SCAN+rVV10 was typically 35 to 45% narrower than by G₀W₀ in our tests."], "structure": {"cell": {"a": 5.725, "b": 6.765, "c": 14.89, "beta": 97.76}, "sites": [["C", "2a", 0.0219, 0, 0.4859], ["C", "2a", 0.0584, 0.7345, 0.7853], ["C", "2a", 0.0575, 0.5349, 0.153], ["C", "2a", 0.147, 0.7394, 0.1803], ["C", "2a", 0.1459, 0.0281, 0.5676], ["C", "2a", 0.1744, 0.0475, 0.9102], ["C", "2a", 0.1758, 0.1298, 0.3452], ["C", "2a", 0.186, 0.9708, 0.4177], ["C", "2a", 0.297, 0.8477, 0.9241], ["C", "2a", 0.3075, 0.7346, 0.8368], ["C", "2a", 0.3956, 0.024, 0.5572], ["H", "2a", 0.0283, 0.8044, 0.2245], ["H", "2a", 0.0634, 0.1616, 0.1734], ["H", "2a", 0.0839, 0.0479, 0.6325], ["H", "2a", 0.138, 0.8306, 0.1194], ["H", "2a", 0.1677, 0.4978, 0.5314], ["H", "2a", 0.1683, 0.8236, 0.3872], ["H", "2a", 0.1892, 0.4566, 0.1193], ["H", "2a", 0.197, 0.7568, 0.9666], ["H", "2a", 0.2232, 0.2722, 0.3769], ["H", "2a", 0.2556, 0.2123, 0.0163], ["H", "2a", 0.2934, 0.1482, 0.8803], ["H", "2a", 0.3035, 0.0933, 0.299], ["H", "2a", 0.4018, 0.6657, 0.2781], ["H", "2a", 0.4254, 0.8085, 0.7948], ["H", "2a", 0.4396, 0.4666, 0.8112], ["H", "2a", 0.4731, 0.4439, 0.9731], ["O", "2a", 0.018, 0.4311, 0.2337], ["O", "2a", 0.0562, 0.6358, 0.703], ["O", "2a", 0.1293, 0.1176, 0.9957], ["O", "2a", 0.3869, 0.5403, 0.861], ["O", "2a", 0.3859, 0.7448, 0.2228], ["O", "2a", 0.4176, 0.983, 0.4693], ["O", "2a", 0.4299, 0.5511, 0.3878], ["O", "2a", 0.4695, 0.3787, 0.0317]], "relaxed_in": "r²SCAN+rVV10", "starting_structure": "a measured one from the Crystallography Open Database"}, "values": {"r²SCAN_gap_without_the_coupling_eV": 2.95, "r²SCAN_gap_with_the_coupling_eV": 2.95, "valence_top_at": "Γ", "conduction_bottom_at": "near k = (0, 0.25, 0.17)", "valence_spin_splitting_meV": 0, "valence_spin_splitting_coefficient_α_eV_Å": "under 0.05", "conduction_spin_splitting_meV": 0}, "ground_state": {"method": "r²SCAN+rVV10", "program": "dft", "energy_above_hull_meV_per_atom": 243, "magnetic_order": "none"}, "notes_on_the_results": {"notes": ["Without the coupling, neither edge is a threefold level that lies clear of the other bands, so no split-off energy is given.", "Spins at the valence edge: the band's two branches lie within 1 meV of each other. Near Γ they have no splitting that is linear in k, or one with a coefficient under 0.05 eV Å.", "Spins at the conduction edge: the band's two branches lie within 1 meV of each other. The edge is a valley away from the k-points at which time reversal makes them meet, so it has no linear coefficient."]}, "run_times": {"this_property": ["r²SCAN single point, 2 runs (70 atoms): 9 s (16 k-points) and 21 s (72 k-points) on 16 vCPUs (AMD EPYC).", "r²SCAN single point with band energies, 2 runs (70 atoms, 16 k-points): 20 s (bands at 20 k-points) and 35 s (bands at 56 k-points) on 16 vCPUs (AMD EPYC).", "r²SCAN+SOC single point with band energies (70 atoms, 16 k-points, with a search for the band edges over many further k-points): 2.4 min on 16 vCPUs (AMD EPYC).", "Together these used 61 vCPU-minutes."]}}